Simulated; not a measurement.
{"material": "amorphous SiO₂/largely crystalline HfO₂ with an oxide layer of Pa", "family": "dipole layers between amorphous silica and largely crystalline hafnia", "design": {"dopant": "Pa", "codopant": null, "share": 50}, "added_cations_1e14_per_cm2": {"Pa": 7.26}, "method": "Learned potentials made this structure. NEP89 quenched the two films, and PET-MAD relaxed them, and then, with every mass set to 25 u, melted the middle of the stack at 5000 K, held it at 3200 K for 4.5 ps, cooled it to 1400 K in 9 ps and then to 100 K, and relaxed it. r²SCAN at 500 eV (PAW, Γ point, dipole correction) then relaxed it for up to 12 steps, towards 0.12 eV/Å. Atoms tagged 0 stayed where the potentials put them, and those tagged 2 moved as one body. The undoped stacks' and crystalline oxides' values were calculated beforehand in the DFT code, with the same PAW files. A threshold shift is the vacuum step of a blank, which is the same stack with a layer of HfO₂, less this stack's.", "check_against_measurements": "This method missed its check: for six elements, differences between mean shifts were 0.32 V off, where 0.25 was allowed and predicting no change gives 0.44. That supports a large change's direction, and not its size. The other quantities are unchecked. No measured shift was compared for Pa.", "limits": "There is no silicon channel, gate metal or fixed charge, and the layer was put at the interface by hand. The potentials have no explicit long-range electrostatics. PET-MAD's energies favour large dipoles more than r²SCAN's do, so it probably exaggerates differences between layers. The slab's free faces can set its gap. The melt's height is fixed by an assumed volume for each oxide, which the added thickness mostly repeats.", "note": "This is one small glass. Its step scatters from glass to glass by 0.6 to 1.2 V, depending on the layer, so only the mean of many is a prediction. A state's shares are as the DFT code divides it among the atoms, and another division would give other shares.", "zero_of_the_shifts": "The blank only adds HfO₂ to HfO₂, which should shift nothing, yet its vacuum step lies 0.26 ± 0.05 V from that of the stack with no layer, for an unknown cause. So the zero of these shifts is unsure by about that much, and those from the blank were mostly more negative than the measured ones.", "threshold_shift_of_all_cells_V": {"mean": -0.263, "standard_error": 0.056, "cells": 127, "mean_from_the_stack_with_no_layer": 0.001}, "r2SCAN": {"vacuum_step_hafnia_less_silica_eV": -2.081, "slab_gap_eV": 3.168, "highest_filled_state_shares": {"Si": 0.0, "O": 0.92, "Hf": 0.03, "Pa": 0.05}, "lowest_empty_state_shares": {"Si": 0.0, "O": 0.1, "Hf": 0.0, "Pa": 0.89}, "threshold_shift_V": 0.388, "largest_force_left_eV_per_angstrom": 0.108, "dopants": {"Pa": {"effective_coordination_number": 5.55, "oxygen_bond_angstrom": 2.189, "share_of_its_oxygens_on_Si": 0.37, "share_of_its_oxygens_on_Hf": 0.66}}, "Si_O_Si_bridges": 39, "oxygens_on_one_Si": 18, "O_O_bonds": 0}, "structure_from_the_learned_potentials": {"cell_angstrom": [10.5, 10.5, 30.0], "elements": "Si O O O O O Si O O O O O Si Si O Si O O O Si O O O Si O Si Si Si O O Si Si O Si Si Si O O O Si Si O Si O O Si O O O O O Si O Si O O O O Si O Si O Si O O O O O O O O O O O O O O O Hf Hf O O O O O Hf Hf Hf Hf O O O O O O O Hf O Hf Hf O Hf O Hf Hf O O O O O Hf O O O O O O Hf O O O Hf O O Hf Hf O Hf O O Hf O Hf Hf O Hf O O O O O O Hf Hf O O Pa O O O O O Pa Pa O Pa O O Pa Pa O O O O Pa O Pa O O O O O", "tags": "1101111100111111100001001000011101100010000010000010101010100010111001111112221212212121112122112122222122211121121221121211111222122122111222111111111111111111111111111111", "positions_angstrom": [[0.341, 2.686, 11.495], [6.089, 3.248, 19.022], [5.498, 1.942, 7.828], [3.122, 6.566, 15.083], [6.638, 2.591, 13.265], [3.61, 7.899, 9.915], [2.488, 6.827, 9.465], [9.678, 2.206, 12.494], [8.62, 5.064, 6.728], [3.021, 6.167, 8.034], [1.902, 2.286, 11.823], [6.866, 4.156, 11.161], [5.139, 7.906, 10.409], [5.852, 3.714, 12.384], [6.1, 6.449, 16.671], [7.315, 5.519, 16.208], [5.627, 6.358, 10.455], [2.45, 4.68, 5.825], [6.457, 4.384, 8.057], [3.416, 8.642, 6.289], [3.221, 0.674, 7.468], [8.04, 5.844, 9.414], [1.993, 8.897, 7.085], [6.089, 3.212, 7.006], [0.58, 2.971, 15.058], [8.752, 9.887, 7.35], [2.376, 6.126, 6.52], [6.188, 8.374, 7.84], [5.011, 3.895, 6.002], [3.724, 1.57, 9.938], [1.102, 5.556, 11.875], [3.474, 1.922, 11.532], [9.232, 0.253, 6.051], [7.097, 5.707, 10.742], [6.628, 6.312, 13.5], [0.744, 7.982, 7.612], [3.233, 3.182, 7.821], [9.786, 8.64, 7.523], [1.076, 7.597, 9.153], [7.53, 5.58, 7.844], [8.826, 3.444, 6.63], [0.48, 1.343, 7.668], [0.002, 1.269, 6.109], [3.533, 9.895, 5.259], [2.193, 5.829, 10.685], [3.462, 3.5, 6.222], [7.404, 2.807, 6.158], [4.726, 8.61, 7.222], [8.807, 0.345, 8.67], [3.287, 2.171, 5.315], [10.376, 1.901, 17.404], [3.953, 1.818, 8.37], [8.016, 9.831, 12.856], [2.821, 0.724, 5.862], [1.868, 5.049, 13.213], [9.991, 2.781, 5.702], [4.425, 3.203, 11.834], [9.069, 2.975, 8.172], [2.597, 8.041, 14.606], [6.768, 6.92, 7.422], [9.789, 1.638, 8.729], [0.836, 6.633, 6.682], [8.387, 10.172, 17.67], [7.237, 9.408, 7.176], [8.995, 7.834, 14.995], [10.469, 1.906, 10.128], [0.214, 4.297, 11.339], [3.229, 7.18, 5.608], [1.272, 0.677, 5.348], [5.923, 7.65, 14.044], [5.568, 5.114, 13.181], [6.151, 8.651, 9.392], [4.351, 1.693, 17.151], [6.285, 6.178, 19.856], [8.935, 1.899, 21.073], [10.072, 5.299, 24.692], [2.015, 5.305, 24.731], [7.583, 3.556, 22.923], [2.299, 1.496, 18.071], [0.867, 0.049, 24.312], [7.756, 8.693, 17.824], [10.109, 3.548, 22.734], [2.016, 8.798, 24.731], [1.698, 7.895, 17.488], [4.816, 5.311, 24.673], [10.441, 0.302, 20.468], [3.447, 8.803, 23.197], [10.089, 3.696, 20.529], [2.347, 8.928, 19.201], [6.213, 1.441, 20.746], [4.818, 1.81, 24.675], [9.058, 5.554, 21.019], [10.109, 7.05, 22.735], [4.858, 7.055, 22.714], [0.95, 8.965, 20.774], [8.768, 3.453, 18.95], [8.7, 5.306, 23.219], [9.975, 7.333, 19.009], [8.699, 1.806, 23.219], [0.867, 7.051, 24.314], [7.585, 7.058, 22.924], [6.108, 0.059, 24.306], [4.817, 8.808, 24.671], [0.214, 0.95, 15.533], [0.868, 3.55, 24.314], [2.329, 0.051, 22.913], [4.857, 3.554, 22.718], [3.616, 0.058, 19.032], [8.865, 0.141, 19.186], [3.592, 8.856, 21.094], [6.109, 3.557, 24.306], [0.839, 2.1, 20.097], [8.893, 8.624, 21.111], [7.257, 5.308, 24.736], [3.716, 1.662, 21.186], [2.331, 3.554, 22.916], [10.072, 8.807, 24.691], [8.232, 1.294, 13.425], [2.3, 6.956, 19.943], [2.019, 1.8, 24.731], [4.009, 5.164, 20.891], [6.109, 7.058, 24.303], [4.138, 3.308, 14.987], [4.247, 7.876, 18.606], [4.633, 7.127, 20.501], [4.319, 7.198, 16.737], [3.004, 8.507, 13.128], [3.448, 1.803, 23.199], [7.26, 1.81, 24.741], [7.581, 0.06, 22.925], [4.851, 3.223, 20.544], [7.257, 8.81, 24.737], [3.447, 5.306, 23.199], [4.855, 10.476, 20.634], [2.328, 7.053, 22.912], [8.699, 8.809, 23.217], [1.998, 0.714, 16.274], [6.089, 8.753, 20.475], [1.147, 5.015, 20.941], [4.856, 0.056, 22.718], [10.077, 1.8, 24.687], [10.107, 0.047, 22.732], [0.345, 6.954, 20.82], [7.564, 1.939, 19.357], [7.576, 6.533, 12.123], [3.713, 8.871, 15.56], [4.893, 9.567, 13.549], [1.084, 10.438, 18.773], [0.198, 6.889, 12.207], [8.684, 1.72, 15.235], [0.561, 5.55, 16.0], [1.007, 8.215, 14.821], [10.299, 7.568, 16.694], [7.814, 7.502, 19.714], [8.651, 5.898, 17.075], [9.87, 3.772, 16.936], [6.07, 0.418, 14.773], [9.637, 9.951, 16.654], [2.339, 4.367, 15.177], [9.668, 8.529, 13.195], [3.338, 3.103, 19.228], [3.554, 5.439, 17.295], [3.954, 0.73, 12.508], [7.198, 3.905, 16.409], [5.776, 2.207, 15.981], [0.248, 4.748, 18.674], [2.362, 4.938, 18.964], [7.275, 0.898, 17.525], [10.342, 10.428, 13.8], [5.378, 8.796, 11.695], [1.914, 3.441, 17.206], [7.613, 5.683, 14.623]]}, "structure_after_r2SCAN": {"cell_angstrom": [10.5, 10.5, 30.0], "elements": "Si O O O O O Si O O O O O Si Si O Si O O O Si O O O Si O Si Si Si O O Si Si O Si Si Si O O O Si Si O Si O O Si O O O O O Si O Si O O O O Si O Si O Si O O O O O O O O O O O O O O O Hf Hf O O O O O Hf Hf Hf Hf O O O O O O O Hf O Hf Hf O Hf O Hf Hf O O O O O Hf O O O O O O Hf O O O Hf O O Hf Hf O Hf O O Hf O Hf Hf O Hf O O O O O O Hf Hf O O Pa O O O O O Pa Pa O Pa O O Pa Pa O O O O Pa O Pa O O O O O", "tags": "1101111100111111100001001000011101100010000010000010101010100010111001111112221212212121112122112122222122211121121221121211111222122122111222111111111111111111111111111111", "positions_angstrom": [[0.428, 2.456, 11.555], [6.306, 2.481, 18.651], [5.498, 1.942, 7.828], [3.362, 6.21, 15.052], [6.845, 2.469, 13.079], [3.614, 7.821, 10.003], [2.497, 6.763, 9.485], [9.835, 1.881, 12.584], [8.62, 5.064, 6.728], [3.021, 6.167, 8.034], [1.988, 2.019, 11.836], [6.853, 4.064, 11.023], [5.165, 7.845, 10.429], [5.958, 3.574, 12.308], [6.291, 6.063, 16.67], [7.565, 5.263, 16.145], [5.676, 6.311, 10.459], [2.45, 4.68, 5.825], [6.457, 4.384, 8.057], [3.416, 8.642, 6.289], [3.221, 0.674, 7.468], [8.084, 5.826, 9.392], [1.993, 8.897, 7.085], [6.089, 3.212, 7.006], [0.774, 2.717, 15.121], [8.752, 9.887, 7.35], [2.376, 6.126, 6.52], [6.188, 8.374, 7.84], [5.011, 3.895, 6.002], [3.793, 1.499, 9.935], [1.29, 5.3, 11.945], [3.573, 1.736, 11.545], [9.232, 0.253, 6.051], [7.135, 5.626, 10.698], [6.774, 6.137, 13.474], [0.744, 7.982, 7.612], [3.233, 3.182, 7.821], [9.786, 8.64, 7.523], [1.103, 7.563, 9.151], [7.53, 5.58, 7.844], [8.826, 3.444, 6.63], [0.48, 1.343, 7.668], [0.002, 1.269, 6.109], [3.533, 9.895, 5.259], [2.235, 5.681, 10.659], [3.462, 3.5, 6.222], [7.404, 2.807, 6.158], [4.726, 8.61, 7.222], [8.807, 0.345, 8.67], [3.287, 2.171, 5.315], [10.39, 1.574, 17.393], [3.953, 1.818, 8.37], [8.245, 9.611, 12.915], [2.821, 0.724, 5.862], [2.099, 4.748, 13.252], [9.991, 2.781, 5.702], [4.49, 3.033, 11.908], [9.069, 2.975, 8.172], [2.857, 7.7, 14.589], [6.768, 6.92, 7.422], [9.789, 1.638, 8.729], [0.836, 6.633, 6.682], [8.741, 9.689, 17.692], [7.237, 9.408, 7.176], [9.294, 7.536, 15.027], [10.476, 1.828, 10.14], [0.332, 4.073, 11.477], [3.229, 7.18, 5.608], [1.272, 0.677, 5.348], [6.116, 7.486, 14.048], [5.699, 4.952, 13.161], [6.119, 8.638, 9.397], [4.579, 1.005, 16.985], [6.6, 5.656, 19.846], [9.289, 1.434, 21.042], [10.431, 4.844, 24.661], [2.374, 4.849, 24.7], [7.942, 3.101, 22.892], [2.736, 1.072, 17.953], [1.226, -0.406, 24.281], [8.21, 8.181, 17.874], [10.468, 3.093, 22.703], [2.375, 8.343, 24.7], [2.089, 7.604, 17.44], [5.176, 4.855, 24.642], [10.855, -0.056, 20.449], [3.806, 8.348, 23.165], [10.349, 3.286, 20.518], [2.725, 8.526, 19.177], [6.599, 1.055, 20.701], [5.177, 1.355, 24.643], [9.333, 5.158, 20.996], [10.468, 6.595, 22.704], [5.217, 6.6, 22.683], [1.335, 8.589, 20.744], [8.902, 3.108, 19.019], [9.059, 4.851, 23.188], [10.366, 6.859, 18.976], [9.059, 1.351, 23.188], [1.226, 6.596, 24.282], [7.944, 6.603, 22.892], [6.467, -0.397, 24.275], [5.176, 8.352, 24.639], [0.372, 0.679, 15.499], [1.228, 3.095, 24.282], [2.688, -0.405, 22.882], [5.216, 3.098, 22.687], [4.044, -0.39, 19.033], [9.262, -0.306, 19.182], [3.974, 8.419, 21.07], [6.469, 3.102, 24.275], [1.185, 1.762, 20.145], [9.28, 8.076, 21.073], [7.616, 4.853, 24.705], [4.117, 1.223, 21.136], [2.691, 3.098, 22.885], [10.431, 8.351, 24.66], [8.251, 1.09, 13.449], [2.655, 6.521, 19.905], [2.378, 1.344, 24.7], [4.315, 4.663, 20.792], [6.469, 6.603, 24.272], [4.517, 3.14, 15.319], [4.597, 7.478, 18.609], [4.955, 6.651, 20.458], [4.504, 6.847, 16.739], [3.257, 8.265, 13.152], [3.808, 1.348, 23.168], [7.619, 1.354, 24.71], [7.94, -0.396, 22.893], [5.21, 2.73, 20.421], [7.616, 8.354, 24.706], [3.807, 4.85, 23.168], [5.277, 9.991, 20.613], [2.688, 6.598, 22.88], [9.058, 8.354, 23.186], [2.154, 0.401, 16.193], [6.489, 8.245, 20.439], [1.422, 4.626, 20.93], [5.215, -0.399, 22.686], [10.436, 1.345, 24.656], [10.467, -0.409, 22.701], [0.714, 6.608, 20.803], [7.972, 1.427, 19.312], [7.69, 6.363, 12.094], [3.957, 8.528, 15.555], [5.073, 9.42, 13.592], [1.501, 10.112, 18.769], [0.397, 6.627, 12.325], [8.846, 1.471, 15.247], [0.897, 5.194, 16.179], [1.265, 7.819, 14.829], [10.624, 7.231, 16.686], [8.178, 6.941, 19.742], [8.921, 5.602, 17.002], [10.035, 3.45, 16.903], [6.316, 0.372, 14.644], [9.97, 9.572, 16.644], [2.626, 4.037, 15.228], [9.882, 8.295, 13.221], [3.728, 2.649, 19.124], [3.671, 5.122, 17.318], [4.092, 0.521, 12.486], [7.551, 3.635, 16.349], [6.114, 1.913, 16.265], [0.495, 4.203, 18.701], [2.597, 4.445, 19.002], [7.584, 0.342, 17.529], [10.703, 10.073, 13.826], [5.499, 8.683, 11.744], [2.174, 3.001, 17.23], [7.788, 5.485, 14.563]]}, "run_times": ["melt and quench of 2 cells with the learned potential PET-MAD, 64 runs (172 atoms): 2,159 to 5,336 s each on 4 vCPUs (AMD EPYC, Intel Xeon).", "r²SCAN relaxation, 128 runs (172 atoms): 265 to 5,356 s each on 16 vCPUs (AMD EPYC, Intel Xeon).", "HSE06 single point, 4 runs (172 atoms): 489 to 1,378 s each on 16 vCPUs (AMD EPYC, Intel Xeon)."]}